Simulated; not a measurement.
{"material": "amorphous Ga₀.₈Sr₀.₂O₁.₄ on 4H-SiC", "family": "amorphous insulators on GaN and silicon carbide", "design": {"channel": "4H-SiC", "host": "Ga", "guest": "Sr", "share": 0.2, "nitrogen": 0}, "what": "one periodic stack of amorphous Ga₀.₈Sr₀.₂O₁.₄ and 4H-SiC(0001), with two interfaces", "formula": "Ga36Sr9C120H24O75Si120", "method": "Quenched from the melt with the learned potential PET-MAD, and partly relaxed in r²SCAN with the channel's inner planes held. The barriers use this stack's line-up, HSE06 edges for the channel, and dielectric-dependent PBE0 edges for the vibrating glass. The channel is two mirrored halves, whose backs are capped with hydrogen and face each other across a gap.", "check_against_measurements": {"summary": "Barriers for holes were compared with 18 photoemission values from three groups, mostly of simple oxides on GaN. A change of insulator within one group's values was 0.63 eV off, against 1.03 eV for predicting no change, but among the metal oxides alone it was hardly better than predicting no change. Barriers for electrons failed the same check (1.6 eV off, no better than no change), and oxynitrides, the interface's own dipole and the other properties are unchecked.", "properties": {"barrier for holes": {"bar": "missed, with an error in a change of 0.63 eV, where 0.5 was allowed and predicting no change gives 1.03", "least_change_taken_as_resolved": "0.65 eV"}}, "failed": {"barrier for electrons": "an error in a change of 1.63 eV, against a bar of 0.50 and 1.60 for predicting no change"}}, "known_limit": "Against 12 measured cases on GaN and SiC, ten of this method's conduction edges were within about 0.8 eV, as often high as low. MgO's was about 3 eV too low, and that of an oxide of Al and Ti 1.5 eV too high. So a change in the barrier for electrons between insulators was no better than predicting none.", "caveats": ["By our own rule, a cell is partly crystallised if its cations' strongest Bragg peak is over half a perfect crystal's. Glassy ones have 0.15 to 0.4 of it, and some lie between.", "The hybrid's gaps of these glasses can miss those of real films by about 2 eV either way. Silica's is 9.9 eV against a measured 8.9 (Afanas'ev and Stesmans, 2000), and MgO's barriers on GaN are 2.3 eV for holes and 0.1 for electrons, against a measured 1.2 and 2.8 (Supardan and colleagues, 2019)."], "quench_ps": 13.8, "partly_crystallised": false, "strongest_bragg_peak_of_the_cations": 0.21, "barriers_ev": {"electrons": -0.515, "holes": 2.535}, "r2scan_gap_at_one_k_point_ev": 1.82, "largest_force_left_ev_angstrom": 0.128, "structure_from_learned_potential": {"lattice_angstrom": [[9.228, 5.328, 0.0], [-9.228, 5.328, 0.0], [0.0, 0.0, 46.672]], "sites_fractional": [["Si", 0.0008, 0.5022, 0.5875], ["Si", 0.1662, 0.8338, 0.5871], ["Si", 0.0051, 0.0031, 0.589], ["Si", 0.1682, 0.332, 0.5888], ["Si", 0.3344, 0.6668, 0.5868], ["Si", 0.3358, 0.1683, 0.5878], ["Si", 0.502, 0.4997, 0.5873], ["Si", 0.6679, 0.8303, 0.5877], ["Si", 0.5018, 0.9999, 0.5874], ["Si", 0.6647, 0.3326, 0.5859], ["Si", 0.8333, 0.6689, 0.5869], ["Si", 0.8333, 0.1662, 0.5885], ["C", 0.1671, 0.6671, 0.5737], ["C", 0.3347, 0.0005, 0.5742], ["C", 0.1694, 0.168, 0.5739], ["C", 0.3344, 0.4997, 0.5745], ["C", 0.5021, 0.8336, 0.5738], ["C", 0.5, 0.3335, 0.5734], ["C", 0.6662, 0.6653, 0.5731], ["C", 0.8348, 0.0004, 0.5752], ["C", 0.6674, 0.1663, 0.5738], ["C", 0.8334, 0.5004, 0.5737], ["C", 0.0012, 0.8348, 0.574], ["C", 0.001, 0.3336, 0.5749], ["Si", 0.1665, 0.6666, 0.5333], ["Si", 0.3333, 0.0001, 0.5335], ["Si", 0.167, 0.1669, 0.5337], ["Si", 0.3333, 0.4997, 0.5336], ["Si", 0.5005, 0.8334, 0.5334], ["Si", 0.4997, 0.3334, 0.5331], ["Si", 0.6663, 0.6664, 0.5331], ["Si", 0.8338, 0.0003, 0.534], ["Si", 0.6668, 0.1662, 0.5333], ["Si", 0.8334, 0.5001, 0.5333], ["Si", 0.0003, 0.834, 0.5335], ["Si", 0.0001, 0.3331, 0.5339], ["C", 0.1667, 0.5, 0.5199], ["C", 0.3333, 0.8333, 0.5199], ["C", 0.1667, 1.0, 0.5199], ["C", 0.3333, 0.3333, 0.5199], ["C", 0.5, 0.6667, 0.5199], ["C", 0.5, 0.1667, 0.5199], ["C", 0.6667, 0.5, 0.5199], ["C", 0.8333, 0.8333, 0.5199], ["C", 0.6667, 1.0, 0.5199], ["C", 0.8333, 0.3333, 0.5199], ["C", 0.0, 0.6667, 0.5199], ["C", 0.0, 0.1667, 0.5199], ["Si", 0.1667, 0.5, 0.4793], ["Si", 0.3333, 0.8333, 0.4793], ["Si", 0.1667, 1.0, 0.4793], ["Si", 0.3333, 0.3333, 0.4793], ["Si", 0.5, 0.6667, 0.4793], ["Si", 0.5, 0.1667, 0.4793], ["Si", 0.6667, 0.5, 0.4793], ["Si", 0.8333, 0.8333, 0.4793], ["Si", 0.6667, 1.0, 0.4793], ["Si", 0.8333, 0.3333, 0.4793], ["Si", 0.0, 0.6667, 0.4793], ["Si", 0.0, 0.1667, 0.4793], ["C", 0.1667, 0.6667, 0.4658], ["C", 0.3333, 0.0, 0.4658], ["C", 0.1667, 0.1667, 0.4658], ["C", 0.3333, 0.5, 0.4658], ["C", 0.5, 0.8333, 0.4658], ["C", 0.5, 0.3333, 0.4658], ["C", 0.6667, 0.6667, 0.4658], ["C", 0.8333, 0.0, 0.4658], ["C", 0.6667, 0.1667, 0.4658], ["C", 0.8333, 0.5, 0.4658], ["C", 0.0, 0.8333, 0.4658], ["C", 0.0, 0.3333, 0.4658], ["Si", 0.1667, 0.6667, 0.4253], ["Si", 0.3333, 0.0, 0.4253], ["Si", 0.1667, 0.1667, 0.4253], ["Si", 0.3333, 0.5, 0.4253], ["Si", 0.5, 0.8333, 0.4253], ["Si", 0.5, 0.3333, 0.4253], ["Si", 0.6667, 0.6667, 0.4253], ["Si", 0.8333, 0.0, 0.4253], ["Si", 0.6667, 0.1667, 0.4253], ["Si", 0.8333, 0.5, 0.4253], ["Si", 0.0, 0.8333, 0.4253], ["Si", 0.0, 0.3333, 0.4253], ["C", 1.0, 0.5, 0.412], ["C", 0.1667, 0.8333, 0.412], ["C", 0.0, 0.0, 0.412], ["C", 0.1667, 0.3333, 0.412], ["C", 0.3333, 0.6667, 0.412], ["C", 0.3333, 0.1667, 0.412], ["C", 0.5, 0.5, 0.412], ["C", 0.6667, 0.8333, 0.412], ["C", 0.5, 1.0, 0.412], ["C", 0.6667, 0.3333, 0.412], ["C", 0.8333, 0.6667, 0.412], ["C", 0.8333, 0.1667, 0.412], ["Si", 1.0, 0.5, 0.3714], ["Si", 0.1667, 0.8333, 0.3714], ["Si", 0.0, 0.0, 0.3714], ["Si", 0.1667, 0.3333, 0.3714], ["Si", 0.3333, 0.6667, 0.3714], ["Si", 0.3333, 0.1667, 0.3714], ["Si", 0.5, 0.5, 0.3714], ["Si", 0.6667, 0.8333, 0.3714], ["Si", 0.5, 1.0, 0.3714], ["Si", 0.6667, 0.3333, 0.3714], ["Si", 0.8333, 0.6667, 0.3714], ["Si", 0.8333, 0.1667, 0.3714], ["C", 0.1667, 0.6667, 0.3579], ["C", 0.3333, 0.0, 0.3579], ["C", 0.1667, 0.1667, 0.3579], ["C", 0.3333, 0.5, 0.3579], ["C", 0.5, 0.8333, 0.3579], ["C", 0.5, 0.3333, 0.3579], ["C", 0.6667, 0.6667, 0.3579], ["C", 0.8333, 0.0, 0.3579], ["C", 0.6667, 0.1667, 0.3579], ["C", 0.8333, 0.5, 0.3579], ["C", 0.0, 0.8333, 0.3579], ["C", 0.0, 0.3333, 0.3579], ["H", 0.1667, 0.6667, 0.3349], ["H", 0.3333, 0.0, 0.3349], ["H", 0.1667, 0.1667, 0.3349], ["H", 0.3333, 0.5, 0.3349], ["H", 0.5, 0.8333, 0.3349], ["H", 0.5, 0.3333, 0.3349], ["H", 0.6667, 0.6667, 0.3349], ["H", 0.8333, 0.0, 0.3349], ["H", 0.6667, 0.1667, 0.3349], ["H", 0.8333, 0.5, 0.3349], ["H", 0.0, 0.8333, 0.3349], ["H", 0.0, 0.3333, 0.3349], ["Si", 0.9989, 0.503, 0.0011], ["Si", 0.1694, 0.8381, 0.0], ["Si", 0.0025, 0.0031, 0.0004], ["Si", 0.1726, 0.3395, 0.0001], ["Si", 0.3317, 0.6671, 0.998], ["Si", 0.3368, 0.1711, 0.9997], ["Si", 0.5092, 0.5079, 0.9988], ["Si", 0.6679, 0.8376, 0.0005], ["Si", 0.5, 0.0022, 0.0003], ["Si", 0.6697, 0.3375, 0.0001], ["Si", 0.8369, 0.669, 0.0023], ["Si", 0.8367, 0.1706, 0.0013], ["C", 0.1676, 0.6696, 0.0129], ["C", 0.335, 0.004, 0.0138], ["C", 0.1698, 0.1713, 0.0131], ["C", 0.3387, 0.5045, 0.0123], ["C", 0.4987, 0.834, 0.0127], ["C", 0.5026, 0.338, 0.0128], ["C", 0.6699, 0.672, 0.0142], ["C", 0.8351, 0.0034, 0.0137], ["C", 0.6687, 0.169, 0.0133], ["C", 0.8338, 0.5013, 0.015], ["C", 0.0039, 0.8378, 0.0139], ["C", 0.004, 0.3371, 0.0137], ["Si", 0.1671, 0.6674, 0.0537], ["Si", 0.3334, 0.0006, 0.054], ["Si", 0.1674, 0.1676, 0.0538], ["Si", 0.3345, 0.5009, 0.0534], ["Si", 0.4992, 0.833, 0.0536], ["Si", 0.5004, 0.3344, 0.0536], ["Si", 0.6666, 0.6673, 0.0542], ["Si", 0.8335, 0.0004, 0.0542], ["Si", 0.667, 0.167, 0.054], ["Si", 0.8332, 0.4999, 0.0546], ["Si", 0.001, 0.8343, 0.0542], ["Si", 0.0008, 0.3339, 0.0542], ["C", 0.1667, 0.5, 0.0673], ["C", 0.3333, 0.8333, 0.0673], ["C", 0.1667, 1.0, 0.0673], ["C", 0.3333, 0.3333, 0.0673], ["C", 0.5, 0.6667, 0.0673], ["C", 0.5, 0.1667, 0.0673], ["C", 0.6667, 0.5, 0.0673], ["C", 0.8333, 0.8333, 0.0673], ["C", 0.6667, 1.0, 0.0673], ["C", 0.8333, 0.3333, 0.0673], ["C", 0.0, 0.6667, 0.0673], ["C", 0.0, 0.1667, 0.0673], ["Si", 0.1667, 0.5, 0.1079], ["Si", 0.3333, 0.8333, 0.1079], ["Si", 0.1667, 1.0, 0.1079], ["Si", 0.3333, 0.3333, 0.1079], ["Si", 0.5, 0.6667, 0.1079], ["Si", 0.5, 0.1667, 0.1079], ["Si", 0.6667, 0.5, 0.1079], ["Si", 0.8333, 0.8333, 0.1079], ["Si", 0.6667, 1.0, 0.1079], ["Si", 0.8333, 0.3333, 0.1079], ["Si", 0.0, 0.6667, 0.1079], ["Si", 0.0, 0.1667, 0.1079], ["C", 0.1667, 0.6667, 0.1214], ["C", 0.3333, 0.0, 0.1214], ["C", 0.1667, 0.1667, 0.1214], ["C", 0.3333, 0.5, 0.1214], ["C", 0.5, 0.8333, 0.1214], ["C", 0.5, 0.3333, 0.1214], ["C", 0.6667, 0.6667, 0.1214], ["C", 0.8333, 0.0, 0.1214], ["C", 0.6667, 0.1667, 0.1214], ["C", 0.8333, 0.5, 0.1214], ["C", 0.0, 0.8333, 0.1214], ["C", 0.0, 0.3333, 0.1214], ["Si", 0.1667, 0.6667, 0.1619], ["Si", 0.3333, 0.0, 0.1619], ["Si", 0.1667, 0.1667, 0.1619], ["Si", 0.3333, 0.5, 0.1619], ["Si", 0.5, 0.8333, 0.1619], ["Si", 0.5, 0.3333, 0.1619], ["Si", 0.6667, 0.6667, 0.1619], ["Si", 0.8333, 0.0, 0.1619], ["Si", 0.6667, 0.1667, 0.1619], ["Si", 0.8333, 0.5, 0.1619], ["Si", 0.0, 0.8333, 0.1619], ["Si", 0.0, 0.3333, 0.1619], ["C", 1.0, 0.5, 0.1752], ["C", 0.1667, 0.8333, 0.1752], ["C", 0.0, 0.0, 0.1752], ["C", 0.1667, 0.3333, 0.1752], ["C", 0.3333, 0.6667, 0.1752], ["C", 0.3333, 0.1667, 0.1752], ["C", 0.5, 0.5, 0.1752], ["C", 0.6667, 0.8333, 0.1752], ["C", 0.5, 1.0, 0.1752], ["C", 0.6667, 0.3333, 0.1752], ["C", 0.8333, 0.6667, 0.1752], ["C", 0.8333, 0.1667, 0.1752], ["Si", 1.0, 0.5, 0.2158], ["Si", 0.1667, 0.8333, 0.2158], ["Si", 0.0, 0.0, 0.2158], ["Si", 0.1667, 0.3333, 0.2158], ["Si", 0.3333, 0.6667, 0.2158], ["Si", 0.3333, 0.1667, 0.2158], ["Si", 0.5, 0.5, 0.2158], ["Si", 0.6667, 0.8333, 0.2158], ["Si", 0.5, 1.0, 0.2158], ["Si", 0.6667, 0.3333, 0.2158], ["Si", 0.8333, 0.6667, 0.2158], ["Si", 0.8333, 0.1667, 0.2158], ["C", 0.1667, 0.6667, 0.2293], ["C", 0.3333, 0.0, 0.2293], ["C", 0.1667, 0.1667, 0.2293], ["C", 0.3333, 0.5, 0.2293], ["C", 0.5, 0.8333, 0.2293], ["C", 0.5, 0.3333, 0.2293], ["C", 0.6667, 0.6667, 0.2293], ["C", 0.8333, 0.0, 0.2293], ["C", 0.6667, 0.1667, 0.2293], ["C", 0.8333, 0.5, 0.2293], ["C", 0.0, 0.8333, 0.2293], ["C", 0.0, 0.3333, 0.2293], ["H", 0.1667, 0.6667, 0.2522], ["H", 0.3333, 0.0, 0.2522], ["H", 0.1667, 0.1667, 0.2522], ["H", 0.3333, 0.5, 0.2522], ["H", 0.5, 0.8333, 0.2522], ["H", 0.5, 0.3333, 0.2522], ["H", 0.6667, 0.6667, 0.2522], ["H", 0.8333, 0.0, 0.2522], ["H", 0.6667, 0.1667, 0.2522], ["H", 0.8333, 0.5, 0.2522], ["H", 0.0, 0.8333, 0.2522], ["H", 0.0, 0.3333, 0.2522], ["O", 0.0656, 0.4552, 0.9172], ["Ga", 0.9368, 0.2542, 0.6921], ["Ga", 0.9139, 0.4262, 0.826], ["Sr", 0.1507, 0.1085, 0.8329], ["Ga", 0.6733, 0.6605, 0.6434], ["O", 0.4972, 0.9896, 0.6228], ["O", 0.4043, 0.5156, 0.739], ["O", 0.1765, 0.8491, 0.9646], ["Sr", 0.6471, 0.9995, 0.9269], ["O", 0.4704, 0.8398, 0.8844], ["O", 0.1743, 0.3288, 0.6238], ["Ga", 0.6836, 0.6814, 0.7042], ["O", 0.6282, 0.409, 0.8749], ["O", 0.2456, 0.9115, 0.8423], ["Ga", 0.2252, 0.4613, 0.8371], ["Ga", 0.8281, 0.3404, 0.6373], ["Ga", 0.8229, 0.8559, 0.8838], ["O", 0.5664, 0.6778, 0.6744], ["O", 0.849, 0.1809, 0.965], ["Ga", 0.3439, 0.9288, 0.8785], ["O", 0.6961, 0.5359, 0.7226], ["O", 0.6709, 0.8386, 0.9652], ["O", 0.3351, 0.0065, 0.7174], ["O", 0.3419, 0.1679, 0.9644], ["O", 0.8485, 0.8097, 0.6824], ["Ga", 0.2788, 0.8164, 0.71], ["O", 0.8757, 0.3298, 0.863], ["O", 0.3024, 0.2234, 0.7272], ["O", 0.4557, 0.7125, 0.7882], ["O", 0.1122, 0.4054, 0.7083], ["O", 0.9503, 0.0032, 0.7963], ["Ga", 0.7741, 0.9911, 0.7355], ["O", 0.1638, 0.0151, 0.6748], ["Ga", 0.6256, 0.9718, 0.8591], ["O", 0.243, 0.3625, 0.8067], ["O", 0.0233, 0.16, 0.6747], ["O", 0.3923, 0.538, 0.9127], ["O", 0.6593, 0.3263, 0.6217], ["Sr", 0.0017, 0.6799, 0.9289], ["Sr", 0.5863, 0.4701, 0.7698], ["Ga", 0.0613, 0.7767, 0.8584], ["O", 0.5438, 0.224, 0.7625], ["Ga", 0.5151, 0.3402, 0.6476], ["Ga", 0.0179, 0.1679, 0.9476], ["Ga", 0.8391, 0.341, 0.9467], ["O", 0.4907, 0.0009, 0.9654], ["O", 0.7286, 0.2604, 0.9153], ["O", 0.7806, 0.3917, 0.7969], ["O", 0.0037, 0.0117, 0.9656], ["Ga", 0.3407, 0.1544, 0.6923], ["O", 0.8561, 0.3624, 0.676], ["O", 0.666, 0.9209, 0.824], ["Sr", 0.6482, 0.954, 0.6607], ["Ga", 0.2394, 0.5116, 0.9361], ["O", 0.6663, 0.8145, 0.6225], ["O", 0.9842, 0.8982, 0.8637], ["O", 0.5126, 0.4985, 0.623], ["Ga", 0.1705, 0.1677, 0.6444], ["O", 0.1705, 0.8296, 0.6226], ["O", 0.821, 0.1731, 0.624], ["O", 0.2128, 0.0298, 0.7765], ["O", 0.8297, 0.6774, 0.6215], ["Ga", 0.5586, 0.7094, 0.8185], ["Sr", 0.9879, 0.7003, 0.6609], ["Ga", 0.0132, 0.3144, 0.8878], ["Ga", 0.819, 0.0628, 0.8012], ["O", 0.9492, 0.9828, 0.7316], ["O", 0.162, 0.7763, 0.891], ["O", 0.5348, 0.5249, 0.9636], ["O", 0.3179, 0.6555, 0.9632], ["O", 0.745, 0.0882, 0.7664], ["O", 0.1016, 0.5166, 0.7664], ["Sr", 0.4994, 0.3423, 0.9243], ["Ga", 0.0649, 0.0585, 0.764], ["O", 0.6478, 0.7922, 0.7338], ["O", 0.3562, 0.8077, 0.675], ["O", 0.8289, 0.3708, 0.7314], ["O", 0.0926, 0.2442, 0.7563], ["O", 0.6795, 0.3403, 0.9653], ["Sr", 0.3093, 0.5194, 0.662], ["Ga", 0.3311, 0.8351, 0.6376], ["O", 0.7666, 0.9909, 0.8828], ["O", 0.0234, 0.0153, 0.6233], ["O", 0.3309, 0.6734, 0.6219], ["O", 0.9333, 0.2577, 0.8098], ["Ga", 0.4653, 0.6585, 0.8822], ["O", 0.8377, 0.6683, 0.9678], ["Ga", 0.7014, 0.6977, 0.9493], ["O", 0.5393, 0.2367, 0.6815], ["Ga", 0.7081, 0.5671, 0.8501], ["O", 0.0844, 0.6719, 0.7095], ["O", 0.3388, 0.3048, 0.6687], ["O", 0.8091, 0.7556, 0.9171], ["Ga", 0.3606, 0.1097, 0.7503], ["O", 0.9855, 0.498, 0.9662], ["Ga", 0.6944, 0.2802, 0.8767], ["Ga", 0.0317, 0.5081, 0.7304], ["O", 0.5579, 0.0978, 0.8629], ["O", 0.3872, 0.0554, 0.9108], ["O", 0.1714, 0.3405, 0.9637], ["Ga", 0.2363, 0.3548, 0.7298], ["O", 0.8995, 0.6028, 0.846], ["O", 0.1144, 0.5419, 0.8254], ["O", 0.9887, 0.5022, 0.6228], ["O", 0.4017, 0.6238, 0.845], ["Ga", 0.7067, 0.3992, 0.6981], ["Ga", 0.7356, 0.2677, 0.7656], ["Ga", 0.4578, 0.7007, 0.7492], ["O", 0.6917, 0.5065, 0.6652], ["Ga", 0.0959, 0.363, 0.7857], ["O", 0.3511, 0.7852, 0.7427], ["Ga", 0.3344, 0.0042, 0.9475], ["Ga", 0.9954, 0.9897, 0.6919], ["O", 0.6514, 0.694, 0.869], ["Sr", 0.2474, 0.7561, 0.7934], ["O", 0.1573, 0.325, 0.8651], ["O", 0.6419, 0.5963, 0.8155], ["O", 0.3474, 0.1831, 0.6229], ["O", 0.979, 0.1614, 0.9115], ["O", 0.7735, 0.089, 0.7041]]}, "structure_after_r2scan": {"lattice_angstrom": [[9.228, 5.328, 0.0], [-9.228, 5.328, 0.0], [0.0, 0.0, 46.672]], "sites_fractional": [["Si", 0.9983, 0.4998, 0.5873], ["Si", 0.1635, 0.8317, 0.5869], ["Si", 0.0026, 0.001, 0.5883], ["Si", 0.1657, 0.3302, 0.5885], ["Si", 0.3324, 0.6652, 0.5866], ["Si", 0.3334, 0.1665, 0.5874], ["Si", 0.4994, 0.4977, 0.5868], ["Si", 0.6659, 0.8285, 0.5873], ["Si", 0.499, 0.9975, 0.5872], ["Si", 0.6622, 0.3306, 0.5856], ["Si", 0.831, 0.6666, 0.5867], ["Si", 0.8306, 0.1637, 0.5882], ["C", 0.1648, 0.6651, 0.5737], ["C", 0.3322, 0.9988, 0.5742], ["C", 0.1674, 0.1664, 0.5737], ["C", 0.3322, 0.4982, 0.5745], ["C", 0.5003, 0.832, 0.5737], ["C", 0.4981, 0.3319, 0.5732], ["C", 0.6643, 0.6637, 0.573], ["C", 0.8329, 0.9986, 0.575], ["C", 0.6649, 0.1644, 0.5738], ["C", 0.8313, 0.4986, 0.5737], ["C", 0.9988, 0.8327, 0.5739], ["C", 0.9988, 0.3317, 0.5749], ["Si", 0.166, 0.6661, 0.5333], ["Si", 0.333, 0.9998, 0.5335], ["Si", 0.1667, 0.1665, 0.5336], ["Si", 0.333, 0.4994, 0.5336], ["Si", 0.5003, 0.8332, 0.5333], ["Si", 0.4995, 0.3331, 0.533], ["Si", 0.666, 0.666, 0.5331], ["Si", 0.8334, 1.0, 0.5339], ["Si", 0.6663, 0.1658, 0.5333], ["Si", 0.8331, 0.4998, 0.5332], ["Si", 0.9999, 0.8335, 0.5335], ["Si", 0.9998, 0.3328, 0.5339], ["C", 0.1667, 0.5, 0.5199], ["C", 0.3333, 0.8333, 0.5199], ["C", 0.1667, 1.0, 0.5199], ["C", 0.3333, 0.3333, 0.5199], ["C", 0.5, 0.6667, 0.5199], ["C", 0.5, 0.1667, 0.5199], ["C", 0.6667, 0.5, 0.5199], ["C", 0.8333, 0.8333, 0.5199], ["C", 0.6667, 1.0, 0.5199], ["C", 0.8333, 0.3333, 0.5199], ["C", 0.0, 0.6667, 0.5199], ["C", 0.0, 0.1667, 0.5199], ["Si", 0.1667, 0.5, 0.4793], ["Si", 0.3333, 0.8333, 0.4793], ["Si", 0.1667, 1.0, 0.4793], ["Si", 0.3333, 0.3333, 0.4793], ["Si", 0.5, 0.6667, 0.4793], ["Si", 0.5, 0.1667, 0.4793], ["Si", 0.6667, 0.5, 0.4793], ["Si", 0.8333, 0.8333, 0.4793], ["Si", 0.6667, 1.0, 0.4793], ["Si", 0.8333, 0.3333, 0.4793], ["Si", 0.0, 0.6667, 0.4793], ["Si", 0.0, 0.1667, 0.4793], ["C", 0.1667, 0.6667, 0.4658], ["C", 0.3333, 0.0, 0.4658], ["C", 0.1667, 0.1667, 0.4658], ["C", 0.3333, 0.5, 0.4658], ["C", 0.5, 0.8333, 0.4658], ["C", 0.5, 0.3333, 0.4658], ["C", 0.6667, 0.6667, 0.4658], ["C", 0.8333, 0.0, 0.4658], ["C", 0.6667, 0.1667, 0.4658], ["C", 0.8333, 0.5, 0.4658], ["C", 0.0, 0.8333, 0.4658], ["C", 0.0, 0.3333, 0.4658], ["Si", 0.1667, 0.6667, 0.4253], ["Si", 0.3333, 0.0, 0.4253], ["Si", 0.1667, 0.1667, 0.4253], ["Si", 0.3333, 0.5, 0.4253], ["Si", 0.5, 0.8333, 0.4253], ["Si", 0.5, 0.3333, 0.4253], ["Si", 0.6667, 0.6667, 0.4253], ["Si", 0.8333, 0.0, 0.4253], ["Si", 0.6667, 0.1667, 0.4253], ["Si", 0.8333, 0.5, 0.4253], ["Si", 0.0, 0.8333, 0.4253], ["Si", 0.0, 0.3333, 0.4253], ["C", 1.0, 0.5, 0.412], ["C", 0.1667, 0.8333, 0.412], ["C", 0.0, 0.0, 0.412], ["C", 0.1667, 0.3333, 0.412], ["C", 0.3333, 0.6667, 0.412], ["C", 0.3333, 0.1667, 0.412], ["C", 0.5, 0.5, 0.412], ["C", 0.6667, 0.8333, 0.412], ["C", 0.5, 1.0, 0.412], ["C", 0.6667, 0.3333, 0.412], ["C", 0.8333, 0.6667, 0.412], ["C", 0.8333, 0.1667, 0.412], ["Si", 1.0, 0.5, 0.3714], ["Si", 0.1667, 0.8333, 0.3714], ["Si", 0.0, 0.0, 0.3714], ["Si", 0.1667, 0.3333, 0.3714], ["Si", 0.3333, 0.6667, 0.3714], ["Si", 0.3333, 0.1667, 0.3714], ["Si", 0.5, 0.5, 0.3714], ["Si", 0.6667, 0.8333, 0.3714], ["Si", 0.5, 1.0, 0.3714], ["Si", 0.6667, 0.3333, 0.3714], ["Si", 0.8333, 0.6667, 0.3714], ["Si", 0.8333, 0.1667, 0.3714], ["C", 0.1667, 0.6667, 0.3579], ["C", 0.3333, 0.0, 0.3579], ["C", 0.1667, 0.1667, 0.3579], ["C", 0.3333, 0.5, 0.3579], ["C", 0.5, 0.8333, 0.3579], ["C", 0.5, 0.3333, 0.3579], ["C", 0.6667, 0.6667, 0.3579], ["C", 0.8333, 0.0, 0.3579], ["C", 0.6667, 0.1667, 0.3579], ["C", 0.8333, 0.5, 0.3579], ["C", 0.0, 0.8333, 0.3579], ["C", 0.0, 0.3333, 0.3579], ["H", 0.1667, 0.6667, 0.3349], ["H", 0.3333, 0.0, 0.3349], ["H", 0.1667, 0.1667, 0.3349], ["H", 0.3333, 0.5, 0.3349], ["H", 0.5, 0.8333, 0.3349], ["H", 0.5, 0.3333, 0.3349], ["H", 0.6667, 0.6667, 0.3349], ["H", 0.8333, 0.0, 0.3349], ["H", 0.6667, 0.1667, 0.3349], ["H", 0.8333, 0.5, 0.3349], ["H", 0.0, 0.8333, 0.3349], ["H", 0.0, 0.3333, 0.3349], ["Si", 0.9984, 0.503, 0.0008], ["Si", 0.1687, 0.8362, 0.0002], ["Si", 0.0014, 0.0004, 0.0003], ["Si", 0.1704, 0.3366, 0.0001], ["Si", 0.3299, 0.6645, 0.9977], ["Si", 0.3363, 0.169, 0.9993], ["Si", 0.5067, 0.5047, 0.9988], ["Si", 0.6668, 0.8361, 0.0004], ["Si", 0.5002, 0.0008, 0.0], ["Si", 0.6708, 0.337, 0.9994], ["Si", 0.8356, 0.668, 0.0023], ["Si", 0.8357, 0.1696, 0.0011], ["C", 0.1673, 0.6684, 0.0129], ["C", 0.335, 0.0026, 0.0136], ["C", 0.1691, 0.1692, 0.0129], ["C", 0.3369, 0.502, 0.0121], ["C", 0.4978, 0.8323, 0.0124], ["C", 0.5026, 0.336, 0.0123], ["C", 0.6682, 0.6702, 0.0141], ["C", 0.8344, 0.0023, 0.0134], ["C", 0.6682, 0.168, 0.013], ["C", 0.8336, 0.5009, 0.0148], ["C", 0.0029, 0.8359, 0.0139], ["C", 0.0031, 0.3364, 0.0134], ["Si", 0.1669, 0.667, 0.0536], ["Si", 0.3336, 0.0004, 0.0539], ["Si", 0.1673, 0.1672, 0.0537], ["Si", 0.3342, 0.5004, 0.0533], ["Si", 0.4989, 0.8326, 0.0534], ["Si", 0.5005, 0.3339, 0.0534], ["Si", 0.6663, 0.6669, 0.0541], ["Si", 0.8333, 0.0002, 0.054], ["Si", 0.6667, 0.1667, 0.0538], ["Si", 0.8331, 0.4997, 0.0544], ["Si", 0.0008, 0.834, 0.0542], ["Si", 0.0006, 0.3339, 0.054], ["C", 0.1667, 0.5, 0.0673], ["C", 0.3333, 0.8333, 0.0673], ["C", 0.1667, 1.0, 0.0673], ["C", 0.3333, 0.3333, 0.0673], ["C", 0.5, 0.6667, 0.0673], ["C", 0.5, 0.1667, 0.0673], ["C", 0.6667, 0.5, 0.0673], ["C", 0.8333, 0.8333, 0.0673], ["C", 0.6667, 1.0, 0.0673], ["C", 0.8333, 0.3333, 0.0673], ["C", 0.0, 0.6667, 0.0673], ["C", 0.0, 0.1667, 0.0673], ["Si", 0.1667, 0.5, 0.1079], ["Si", 0.3333, 0.8333, 0.1079], ["Si", 0.1667, 1.0, 0.1079], ["Si", 0.3333, 0.3333, 0.1079], ["Si", 0.5, 0.6667, 0.1079], ["Si", 0.5, 0.1667, 0.1079], ["Si", 0.6667, 0.5, 0.1079], ["Si", 0.8333, 0.8333, 0.1079], ["Si", 0.6667, 1.0, 0.1079], ["Si", 0.8333, 0.3333, 0.1079], ["Si", 0.0, 0.6667, 0.1079], ["Si", 0.0, 0.1667, 0.1079], ["C", 0.1667, 0.6667, 0.1214], ["C", 0.3333, 0.0, 0.1214], ["C", 0.1667, 0.1667, 0.1214], ["C", 0.3333, 0.5, 0.1214], ["C", 0.5, 0.8333, 0.1214], ["C", 0.5, 0.3333, 0.1214], ["C", 0.6667, 0.6667, 0.1214], ["C", 0.8333, 0.0, 0.1214], ["C", 0.6667, 0.1667, 0.1214], ["C", 0.8333, 0.5, 0.1214], ["C", 0.0, 0.8333, 0.1214], ["C", 0.0, 0.3333, 0.1214], ["Si", 0.1667, 0.6667, 0.1619], ["Si", 0.3333, 0.0, 0.1619], ["Si", 0.1667, 0.1667, 0.1619], ["Si", 0.3333, 0.5, 0.1619], ["Si", 0.5, 0.8333, 0.1619], ["Si", 0.5, 0.3333, 0.1619], ["Si", 0.6667, 0.6667, 0.1619], ["Si", 0.8333, 0.0, 0.1619], ["Si", 0.6667, 0.1667, 0.1619], ["Si", 0.8333, 0.5, 0.1619], ["Si", 0.0, 0.8333, 0.1619], ["Si", 0.0, 0.3333, 0.1619], ["C", 1.0, 0.5, 0.1752], ["C", 0.1667, 0.8333, 0.1752], ["C", 0.0, 0.0, 0.1752], ["C", 0.1667, 0.3333, 0.1752], ["C", 0.3333, 0.6667, 0.1752], ["C", 0.3333, 0.1667, 0.1752], ["C", 0.5, 0.5, 0.1752], ["C", 0.6667, 0.8333, 0.1752], ["C", 0.5, 1.0, 0.1752], ["C", 0.6667, 0.3333, 0.1752], ["C", 0.8333, 0.6667, 0.1752], ["C", 0.8333, 0.1667, 0.1752], ["Si", 1.0, 0.5, 0.2158], ["Si", 0.1667, 0.8333, 0.2158], ["Si", 0.0, 0.0, 0.2158], ["Si", 0.1667, 0.3333, 0.2158], ["Si", 0.3333, 0.6667, 0.2158], ["Si", 0.3333, 0.1667, 0.2158], ["Si", 0.5, 0.5, 0.2158], ["Si", 0.6667, 0.8333, 0.2158], ["Si", 0.5, 1.0, 0.2158], ["Si", 0.6667, 0.3333, 0.2158], ["Si", 0.8333, 0.6667, 0.2158], ["Si", 0.8333, 0.1667, 0.2158], ["C", 0.1667, 0.6667, 0.2293], ["C", 0.3333, 0.0, 0.2293], ["C", 0.1667, 0.1667, 0.2293], ["C", 0.3333, 0.5, 0.2293], ["C", 0.5, 0.8333, 0.2293], ["C", 0.5, 0.3333, 0.2293], ["C", 0.6667, 0.6667, 0.2293], ["C", 0.8333, 0.0, 0.2293], ["C", 0.6667, 0.1667, 0.2293], ["C", 0.8333, 0.5, 0.2293], ["C", 0.0, 0.8333, 0.2293], ["C", 0.0, 0.3333, 0.2293], ["H", 0.1667, 0.6667, 0.2522], ["H", 0.3333, 0.0, 0.2522], ["H", 0.1667, 0.1667, 0.2522], ["H", 0.3333, 0.5, 0.2522], ["H", 0.5, 0.8333, 0.2522], ["H", 0.5, 0.3333, 0.2522], ["H", 0.6667, 0.6667, 0.2522], ["H", 0.8333, 0.0, 0.2522], ["H", 0.6667, 0.1667, 0.2522], ["H", 0.8333, 0.5, 0.2522], ["H", 0.0, 0.8333, 0.2522], ["H", 0.0, 0.3333, 0.2522], ["O", 0.0438, 0.4235, 0.9186], ["Ga", 0.9219, 0.2412, 0.6911], ["Ga", 0.9003, 0.4008, 0.8259], ["Sr", 0.1334, 0.082, 0.8316], ["Ga", 0.6685, 0.6562, 0.6427], ["O", 0.4917, 0.9858, 0.6228], ["O", 0.3878, 0.5051, 0.7349], ["O", 0.1757, 0.846, 0.9648], ["Sr", 0.6522, 0.995, 0.9267], ["O", 0.4599, 0.8221, 0.8833], ["O", 0.1705, 0.3253, 0.6235], ["Ga", 0.673, 0.6681, 0.703], ["O", 0.6143, 0.3887, 0.8733], ["O", 0.2323, 0.887, 0.842], ["Ga", 0.2122, 0.4353, 0.8375], ["Ga", 0.8218, 0.3341, 0.6367], ["Ga", 0.8076, 0.8347, 0.8825], ["O", 0.5592, 0.6719, 0.6735], ["O", 0.8477, 0.1784, 0.9647], ["Ga", 0.3311, 0.9075, 0.8786], ["O", 0.6816, 0.522, 0.7222], ["O", 0.6686, 0.8357, 0.9649], ["O", 0.323, 0.9945, 0.7166], ["O", 0.3423, 0.1639, 0.9639], ["O", 0.8398, 0.7967, 0.6815], ["Ga", 0.2686, 0.8043, 0.7101], ["O", 0.8633, 0.3086, 0.8629], ["O", 0.2954, 0.2143, 0.7276], ["O", 0.4432, 0.6806, 0.787], ["O", 0.0947, 0.3888, 0.7079], ["O", 0.9307, 0.9787, 0.7948], ["Ga", 0.7613, 0.9778, 0.7344], ["O", 0.1554, 0.0086, 0.6743], ["Ga", 0.612, 0.9527, 0.8579], ["O", 0.2303, 0.3389, 0.8065], ["O", 0.0088, 0.1479, 0.6736], ["O", 0.3722, 0.5213, 0.9118], ["O", 0.6545, 0.3226, 0.6215], ["Sr", 0.9976, 0.6889, 0.9302], ["Sr", 0.5527, 0.4488, 0.7677], ["Ga", 0.0491, 0.7517, 0.8582], ["O", 0.5292, 0.2081, 0.7622], ["Ga", 0.5063, 0.3337, 0.647], ["Ga", 0.0109, 0.1606, 0.9482], ["Ga", 0.8484, 0.3418, 0.9449], ["O", 0.4927, 0.9991, 0.9648], ["O", 0.7203, 0.2533, 0.9151], ["O", 0.7672, 0.3664, 0.7975], ["O", 0.0021, 0.0056, 0.9653], ["Ga", 0.3312, 0.1465, 0.6921], ["O", 0.8437, 0.3527, 0.6756], ["O", 0.6465, 0.8991, 0.8225], ["Sr", 0.6358, 0.944, 0.6598], ["Ga", 0.2274, 0.5008, 0.9368], ["O", 0.6635, 0.8115, 0.6221], ["O", 0.9712, 0.8729, 0.8636], ["O", 0.5081, 0.4943, 0.6227], ["Ga", 0.1634, 0.1632, 0.6439], ["O", 0.1652, 0.8255, 0.6224], ["O", 0.8159, 0.168, 0.6237], ["O", 0.1961, 0.0115, 0.7757], ["O", 0.8254, 0.6722, 0.6214], ["Ga", 0.5458, 0.6867, 0.8183], ["Sr", 0.9818, 0.6892, 0.66], ["Ga", 0.9951, 0.2869, 0.8879], ["Ga", 0.8018, 0.0413, 0.8002], ["O", 0.9369, 0.9706, 0.7302], ["O", 0.1502, 0.7496, 0.8904], ["O", 0.5292, 0.5186, 0.9634], ["O", 0.3133, 0.6494, 0.9628], ["O", 0.7307, 0.0718, 0.7655], ["O", 0.0923, 0.4991, 0.766], ["Sr", 0.5061, 0.3348, 0.9256], ["Ga", 0.0492, 0.0403, 0.7631], ["O", 0.6361, 0.7793, 0.7325], ["O", 0.3435, 0.7969, 0.6747], ["O", 0.8149, 0.3574, 0.7315], ["O", 0.0803, 0.2279, 0.7561], ["O", 0.6861, 0.3418, 0.9645], ["Sr", 0.3035, 0.5149, 0.6614], ["Ga", 0.3255, 0.8315, 0.6373], ["O", 0.7581, 0.9746, 0.8804], ["O", 0.0197, 0.0117, 0.6227], ["O", 0.3292, 0.672, 0.6217], ["O", 0.9209, 0.2328, 0.8099], ["Ga", 0.4527, 0.6407, 0.8816], ["O", 0.8334, 0.6687, 0.9677], ["Ga", 0.6923, 0.6902, 0.9497], ["O", 0.5281, 0.227, 0.6809], ["Ga", 0.6957, 0.5449, 0.8484], ["O", 0.0749, 0.6571, 0.7096], ["O", 0.329, 0.2976, 0.6689], ["O", 0.7865, 0.7332, 0.916], ["Ga", 0.3461, 0.092, 0.7501], ["O", 0.9872, 0.5011, 0.9656], ["Ga", 0.682, 0.2617, 0.8764], ["Ga", 0.0173, 0.4919, 0.7305], ["O", 0.547, 0.0803, 0.8623], ["O", 0.3728, 0.0357, 0.9102], ["O", 0.1671, 0.3334, 0.9635], ["Ga", 0.2192, 0.3387, 0.7289], ["O", 0.888, 0.5815, 0.8446], ["O", 0.101, 0.5132, 0.8242], ["O", 0.9837, 0.4964, 0.6228], ["O", 0.3865, 0.6017, 0.8444], ["Ga", 0.695, 0.3881, 0.6974], ["Ga", 0.7201, 0.2515, 0.7651], ["Ga", 0.4468, 0.6875, 0.7478], ["O", 0.6817, 0.4979, 0.6652], ["Ga", 0.0835, 0.3452, 0.786], ["O", 0.3454, 0.7793, 0.743], ["Ga", 0.3346, 0.999, 0.9478], ["Ga", 0.984, 0.9787, 0.6905], ["O", 0.6373, 0.6749, 0.8667], ["Sr", 0.2391, 0.733, 0.7938], ["O", 0.1386, 0.2975, 0.8651], ["O", 0.6277, 0.5726, 0.8142], ["O", 0.3432, 0.181, 0.6227], ["O", 0.9549, 0.1349, 0.9124], ["O", 0.7595, 0.0766, 0.7032]]}, "definitions": "The barrier for holes is the channel's valence edge less the insulator's, and that for electrons is the insulator's conduction edge less the channel's. By our own rule, the glass's valence edge passes over one filled level for every 20 anions, which in oxides usually puts it 0.2 to 0.7 eV under the highest, and with nitrogen can put it further. Its conduction edge passes over up to as many empty levels that are spread over fewer than ten atoms.", "run_times": ["r²SCAN and HSE06 on the channel's crystal (8 atoms): 8 s on 16 vCPUs (Intel Xeon).", "melt, quench and vibrations of the glass with PET-MAD, 6 runs (120 atoms): 3,420 to 3,560 s each on 4 vCPUs (AMD EPYC).", "r²SCAN relaxation of the glass in the DFT code, 6 runs (120 atoms): 211 to 1,237 s each on 16 vCPUs (AMD EPYC).", "levels of the glass in the DFT code, once with HSE06 and twice with dielectric-dependent PBE0, 6 runs (120 atoms): 498 to 1,607 s each on 16 vCPUs (AMD EPYC, Intel Xeon).", "melt and quench of the insulator on the channel with PET-MAD, 10 runs (288 atoms): 855 to 1,769 s each on 16 vCPUs (AMD EPYC, Intel Xeon).", "r²SCAN relaxation of the stack in the DFT code, 10 runs (384 atoms): 223 to 893 s each on 16 vCPUs (AMD EPYC, Intel Xeon)."]}